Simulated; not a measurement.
{"formula": "ZnBeS2", "space_group": "Pmn2_1", "property": "Raman spectrum", "method": {"name": "harmonic modes at Γ, from force constants, Born charges and Raman tensors by perturbation theory in r²SCAN, with Placzek's formula for a powder's areas at 532 nm and 300 K, off resonance", "program": "The DFT code, with our own scripts for the modes, their symmetries and their areas", "known_error": "In our tests on 40 insulators, half of 110 measured Raman lines were met within 1.4%, and nine in ten within 7%; the line of largest area was the one that is measured strongest in 8 of 10 crystals (whose spectra we took from memory), and no efficiency was set against a measured one."}, "notes": ["Strongest means of largest area. Widths aren't calculated, and a narrow line may stand taller.", "Only a few kinds of bond are examined in naming a mode's motion, so it may also stretch others.", "Stability away from Γ wasn't calculated.", "The remaining notes are on the crystal's structure and ground state.", "The gap in r²SCAN is typically 20 to 30% too narrow, by our tests."], "values": {"lines_allowed_by_symmetry": 21, "strongest_line_cm-1": 279, "strongest_line_percent_of_area": 34, "strongest_line_efficiency_1e-9_per_cm_per_sr": 81, "total_efficiency_1e-9_per_cm_per_sr": 240, "lines": [{"frequency_cm-1": 89, "symmetry": "A2", "area_percent_of_strongest": 2, "kinetic_energy_and_motion": "Zn 78%, S 22%"}, {"frequency_cm-1": 117, "symmetry": "A1", "area_percent_of_strongest": 7, "kinetic_energy_and_motion": "Zn 79%, S 19%"}, {"frequency_cm-1": 126, "symmetry": "B1", "area_percent_of_strongest": 26, "kinetic_energy_and_motion": "S 58%, Zn 28%"}, {"frequency_cm-1": 148, "symmetry": "B2", "area_percent_of_strongest": 10, "kinetic_energy_and_motion": "Zn 77%, S 20%"}, {"frequency_cm-1": 192, "symmetry": "A1", "area_percent_of_strongest": 16, "kinetic_energy_and_motion": "S 49%, Zn 38%"}, {"frequency_cm-1": 205, "symmetry": "A2", "area_percent_of_strongest": "<1", "kinetic_energy_and_motion": "S 78%, Be 19%"}, {"frequency_cm-1": 224, "symmetry": "B2", "area_percent_of_strongest": 2, "kinetic_energy_and_motion": "Zn 49%, S 45%"}, {"frequency_cm-1": 279, "symmetry": "A1", "area_percent_of_strongest": 100, "kinetic_energy_and_motion": "S 81%"}, {"frequency_cm-1": 302, "symmetry": "B1", "area_percent_of_strongest": 2, "kinetic_energy_and_motion": "S 75%, Zn 25%"}, {"frequency_cm-1": 314, "symmetry": "A1", "area_percent_of_strongest": 47, "kinetic_energy_and_motion": "S 84%, Zn 16%"}, {"frequency_cm-1": 318, "symmetry": "B2", "area_percent_of_strongest": 3, "kinetic_energy_and_motion": "S 85%"}, {"frequency_cm-1": 318, "symmetry": "A2", "area_percent_of_strongest": 1, "kinetic_energy_and_motion": "S 81%, Zn 19%"}, {"frequency_cm-1": 339, "symmetry": "A1", "area_percent_of_strongest": 19, "kinetic_energy_and_motion": "S 84%"}, {"frequency_cm-1": 341, "symmetry": "B2", "area_percent_of_strongest": 11, "kinetic_energy_and_motion": "S 86%"}, {"frequency_cm-1": 353, "symmetry": "B2", "area_percent_of_strongest": 3, "kinetic_energy_and_motion": "S 98%"}, {"frequency_cm-1": 433, "symmetry": "A2", "area_percent_of_strongest": 3, "kinetic_energy_and_motion": "Be 80%, S 20%; stretches Be–S"}, {"frequency_cm-1": 476, "symmetry": "B1", "area_percent_of_strongest": 15, "kinetic_energy_and_motion": "Be 80%, S 20%; stretches Be–S"}, {"frequency_cm-1": 503, "symmetry": "A1", "area_percent_of_strongest": 13, "kinetic_energy_and_motion": "Be 80%, S 20%; stretches Be–S"}, {"frequency_cm-1": 544, "symmetry": "B2", "area_percent_of_strongest": 4, "kinetic_energy_and_motion": "Be 86%; stretches Be–S"}, {"frequency_cm-1": 558, "symmetry": "A1", "area_percent_of_strongest": 3, "kinetic_energy_and_motion": "Be 84%, S 16%; stretches Be–S"}, {"frequency_cm-1": 584, "symmetry": "B2", "area_percent_of_strongest": 9, "kinetic_energy_and_motion": "Be 94%; stretches Be–S"}], "optical_modes_by_where_symmetry_allows_them": {"Raman": "4A2", "Raman and infrared": "7A1 + 3B1 + 7B2"}, "mean_electronic_permittivity": 5.22}, "structure": {"cell": {"a": 3.614, "b": 7.277, "c": 5.126}, "sites": [["Zn", "2a", 0, 0.1368, 0], ["Be", "2a", 0, 0.6152, 0.0033], ["S", "2a", 0, 0.393, 0.2715], ["S", "2a", 0, 0.859, 0.2216]], "relaxed_in": "r²SCAN", "starting_structure": "a calculated one from the Alexandria database"}, "ground_state": {"method": "r²SCAN", "program": "dft", "energy_above_hull_meV_per_atom": 25, "magnetic_order": "none"}, "notes_on_the_results": {"notes": ["In the vibration at 279 cm⁻¹, with the largest move of an atom taken as 0.1 Å, the first-order changes of length include +0.02 to +0.03 Å for Be–S (2.10 to 2.16 Å long, and changing most at 2.10) and −0.05 to 0.00 Å for Zn–S (2.30 to 2.33 Å long, and changing most at 2.32).", "For the three strongest lines, the sites with at least 15% of the kinetic energy are: S2 (75%) in the A1 line at 279 cm⁻¹; S1 (60%), S2 (24%) and Zn (16%) in the A1 line at 314 cm⁻¹; S1 (55%) and Zn (28%) in the B1 line at 126 cm⁻¹. An element's sites are numbered in the structure's order.", "Polar modes are given at their transverse frequencies, with only the Raman area that is scattered within about 15 cm⁻¹ of those. Their longitudinal and oblique waves scatter at other frequencies, up to 610 cm⁻¹, and are left out of the lines, the total and the shares."]}, "run_times": {"this_property": ["r²SCAN DFPT Γ-point phonons, permittivity and Born charges with their ground state (8 atoms, 80 k-points, further k-points of its own for the field's response): 34 s on 16 vCPUs (Intel Xeon).", "r²SCAN DFPT Raman tensors and χ⁽²⁾ with their ground state (8 atoms, 45 k-points, 350-point k-mesh for the density and further k-points of its own for the field's response): 92 s on 16 vCPUs (Intel Xeon).", "Together these used 34 vCPU-minutes."]}}